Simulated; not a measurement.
{"formula": "YMgAu6", "space_group": "C2/m", "property": "Bader charges", "method": {"name": "r²SCAN, with Bader's analysis of the density", "program": "our DFT code", "known_error": "In our tests on over 100 crystals, our DFT code's and VASP's mean charges of an element differed by 0.01 e in the median, and by about 0.3 e at most, in perchlorates, where our DFT code's match a calculation with all the electrons."}, "notes": ["Sites are numbered by element in the order of the structure's list, and are given only where an element's atoms differ by 0.05 e or more.", "A Bader charge is not an oxidation state: in a salt it's usually smaller, and in an alloy it also counts how the atoms share the space.", "Our own script averages the atoms' charges, and gives any maximum of the density on a bond between two like atoms of a non-metal or metalloid to those atoms.", "Electrons between the atoms, as in an electride, count as an atom's unless the density has a maximum there.", "The values leave out spin–orbit coupling."], "values": {"mean_charges_e": {"Y": 1.85, "Mg": 1.65, "Au": -0.58}, "charges_of_unlike_sites_e": {"Au1": -0.65, "Au2": -0.58, "Au3": -0.52}, "mean_basin_volumes_Å3": {"Y": 13.5, "Mg": 5.8, "Au": 21.6}}, "structure": {"cell": {"a": 9.163, "b": 4.29, "c": 8.556, "beta": 117.6}, "sites": [["Y", "2a", 0, 0, 0], ["Mg", "2c", 0, 0, 0.5], ["Au", "4i", 0.2459, 0, 0.8601], ["Au", "4i", 0.2497, 0, 0.384], ["Au", "4i", 0.4945, 0, 0.2539]], "relaxed_in": "r²SCAN", "starting_structure": "a calculated one from the Alexandria database"}, "ground_state": {"method": "r²SCAN", "program": "our DFT code", "energy_above_hull_meV_per_atom": 38, "magnetic_order": "none"}, "run_times": {"this_property": ["Our DFT code, r²SCAN single point with Bader charges (8 atoms, 576 k-points): 15 s on 16 vCPUs (AMD EPYC)."]}}